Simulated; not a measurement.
{"formula": "HfCrIr2", "space_group": "P4/mmm", "property": "orbital make-up of the electronic states", "method": {"name": "r²SCAN, with Löwdin's projections of the states", "program": "our DFT code", "known_error": "In our tests on 61 crystals, our DFT code and VASP agreed within 0.05 eV on a centre and 1 point on a share nine times in ten, but another choice of orbitals often changes a share by 10 to 60% of itself, and typically moves a centre by 0.1 eV, or by 0.3 for an early metal's d and 0.7 for a metal's p."}, "notes": ["Our DFT code projects the states on free atoms' orbitals, made orthogonal by Löwdin's method, and our own script averages over energy, so counts and shares are approximate.", "A shell's centre is the mean energy of the middle 80% of its filled states, over all its element's atoms, and its marks are the means around their 10% and 90% points. Its count includes its share of the bonds, so a formally empty shell has one too.", "Energies are from the Fermi level, and states are counted down to −12 eV, or −17 for Hf 5d and Cr 3d. A shell may have gaps between its marks, so its centre is a mean and needn't be a level. Weight in a distant band can pull a mark far out, and the centre too.", "Densities of states are of both spins, and are converged to about 5%, except beside narrow peaks and in dips. Those at the Fermi level are averaged over about 0.1 eV, so beside a steep edge they take in its tail.", "The rest of the states lies in shells that aren't named, such as most elements' outer s, or in no orbital, as between the atoms. Most metals' empty p shells aren't projected on, so their neighbours' counts and shares take in part of that weight.", "These states are calculated without spin–orbit coupling, which would split Hf 5d and Ir 5d.", "The remaining notes are on the crystal's structure and ground state.", "r²SCAN puts the magnetic metals Cr, Fe and Co too low in energy beside many of their compounds, so one that has been made can seem unstable, most of all where that element is among its competing phases.", "r²SCAN can give a metal moments that are too large, or that the real one lacks, and can choose the wrong order."], "caution": "The crystal's structure or ground state is in some doubt; see the notes after the results.", "values": {"filled_shells": {"Hf 5d": {"electrons_per_atom": 3.0, "centre_eV": -3.37, "lower_mark_eV": -5.5, "upper_mark_eV": -0.8}, "Cr 3d": {"electrons_per_atom": 4.8, "centre_eV": -2.15, "lower_mark_eV": -4.7, "upper_mark_eV": -0.6}, "Ir 5d": {"electrons_per_atom": 8.0, "centre_eV": -3.06, "lower_mark_eV": -5.0, "upper_mark_eV": -1.1}}, "states_at_the_fermi_level_per_eV_per_atom": 0.44, "mean_states_per_eV_per_atom_in_ranges_from_the_fermi_level": {"−1.5 to 0 eV": 0.95, "−0.3 to 0 eV": 0.59, "0 to 0.3 eV": 0.36, "0 to 1.5 eV": 0.5}, "shares_at_the_fermi_level_percent": {"Ir 5d": 35, "Cr 3d": 28, "Hf 5d": 16, "the rest": 20}, "states_at_the_fermi_level_per_eV_per_atom_of_its_element": {"Hf 5d": 0.29, "Cr 3d": 0.5, "Ir 5d": 0.31}}, "structure": {"cell": {"a": 4.148, "c": 3.626}, "sites": [["Hf", "1a", 0, 0, 0], ["Cr", "1c", 0.5, 0.5, 0], ["Ir", "2e", 0, 0.5, 0.5]], "relaxed_in": "r²SCAN", "starting_structure": "a calculated one from the Alexandria database"}, "ground_state": {"method": "r²SCAN", "program": "our DFT code", "energy_above_hull_meV_per_atom": 3, "magnetic_order": "antiferromagnetic", "kind_of_order_is_decided_in_this_method": false}, "notes_on_the_results": {"notes": ["Within 1.5 eV of the Fermi level the density of states, per eV and atom and averaged over about 0.1 eV, is highest (1.34) at −1.10 eV. Within 1.5 eV of the Fermi level it is lowest (0.36) at +0.20 eV.", "The remaining notes are on the crystal's structure and ground state.", "The magnetic order is undecided, since the lowest states are too close to rank with confidence."]}, "run_times": {"this_property": ["Our DFT code, r²SCAN single point with density of states (8 atoms, 9×9×9 k-mesh, 16×16×16 k-mesh for the density of states, spin-polarised): 37 s on 16 vCPUs (AMD EPYC)."]}}